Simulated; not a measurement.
{"formula": "LaMgIn3", "space_group": "I-4m2", "property": "Bader charges", "method": {"name": "r²SCAN, with Bader's analysis of the density", "program": "our DFT code", "known_error": "In our tests on over 100 crystals, our DFT code's and VASP's mean charges of an element differed by 0.01 e in the median, and by about 0.3 e at most, in perchlorates, where our DFT code's match a calculation with all the electrons."}, "notes": ["Sites are numbered by element in the order of the structure's list, and are given only where an element's atoms differ by 0.05 e or more.", "A Bader charge is not an oxidation state: in a salt it's usually smaller, and in an alloy it also counts how the atoms share the space.", "Our own script averages the atoms' charges, and gives any maximum of the density on a bond between two like atoms of a non-metal or metalloid to those atoms.", "Electrons between the atoms, as in an electride, count as an atom's unless the density has a maximum there."], "structure": {"cell": {"a": 4.619, "c": 12.535}, "sites": [["La", "2a", 0, 0, 0], ["Mg", "2c", 0, 0.5, 0.25], ["In", "2d", 0, 0.5, 0.75], ["In", "4e", 0, 0, 0.3902]], "relaxed_in": "r²SCAN", "starting_structure": "a calculated one from the Open Quantum Materials Database"}, "values": {"mean_charges_e": {"La": 1.38, "Mg": 1.45, "In": -0.95}, "charges_of_unlike_sites_e": {"In1": -0.52, "In2": -1.16}, "mean_basin_volumes_Å3": {"La": 27.3, "Mg": 8.0, "In": 32.8}}, "ground_state": {"method": "r²SCAN", "program": "our DFT code", "energy_above_hull_meV_per_atom": 36, "magnetic_order": "none"}, "run_times": {"this_property": ["Our DFT code, r²SCAN single point with Bader charges (5 atoms, 800 k-points): 22 s on 4 vCPUs (Intel Xeon)."]}}